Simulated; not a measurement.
{"material": "amorphous Sr₀.₇Si₀.₃O₁.₃ on 4H-SiC", "family": "amorphous insulators on GaN and silicon carbide", "design": {"channel": "4H-SiC", "host": "Sr", "guest": "Si", "share": 0.3, "nitrogen": 0}, "what": "one periodic stack of amorphous Sr₀.₇Si₀.₃O₁.₃ and 4H-SiC(0001), with two interfaces", "formula": "Sr30C120H24O68Si133", "method": "Quenched from the melt with the learned potential PET-MAD, and partly relaxed in r²SCAN with the channel's inner planes held. The barriers use this stack's line-up, HSE06 edges for the channel, and dielectric-dependent PBE0 edges for the vibrating glass. The channel is two mirrored halves, whose backs are capped with hydrogen and face each other across a gap.", "check_against_measurements": {"summary": "Barriers for holes were compared with 18 photoemission values from three groups, mostly of simple oxides on GaN. A change of insulator within one group's values was 0.63 eV off, against 1.03 eV for predicting no change, but among the metal oxides alone it was hardly better than predicting no change. Barriers for electrons failed the same check (1.6 eV off, no better than no change), and oxynitrides, the interface's own dipole and the other properties are unchecked.", "properties": {"barrier for holes": {"bar": "missed, with an error in a change of 0.63 eV, where 0.5 was allowed and predicting no change gives 1.03", "least_change_taken_as_resolved": "0.65 eV"}}, "failed": {"barrier for electrons": "an error in a change of 1.63 eV, against a bar of 0.50 and 1.60 for predicting no change"}}, "known_limit": "Against 12 measured cases on GaN and SiC, ten of this method's conduction edges were within about 0.8 eV, as often high as low. MgO's was about 3 eV too low, and that of an oxide of Al and Ti 1.5 eV too high. So a change in the barrier for electrons between insulators was no better than predicting none.", "caveats": ["By our own rule, a cell is partly crystallised if its cations' strongest Bragg peak is over half a perfect crystal's. Glassy ones have 0.15 to 0.4 of it, and some lie between.", "The hybrid's gaps of these glasses can miss those of real films by about 2 eV either way. Silica's is 9.9 eV against a measured 8.9 (Afanas'ev and Stesmans, 2000), and MgO's barriers on GaN are 2.3 eV for holes and 0.1 for electrons, against a measured 1.2 and 2.8 (Supardan and colleagues, 2019)."], "quench_ps": 13.8, "partly_crystallised": false, "strongest_bragg_peak_of_the_cations": 0.203, "barriers_ev": {"electrons": 0.856, "holes": 1.771}, "r2scan_gap_at_one_k_point_ev": 1.29, "largest_force_left_ev_angstrom": 0.114, "structure_from_learned_potential": {"lattice_angstrom": [[9.228, 5.328, 0.0], [-9.228, 5.328, 0.0], [0.0, 0.0, 48.131]], "sites_fractional": [["Si", 0.9967, 0.4981, 0.5672], ["Si", 0.1685, 0.8312, 0.5677], ["Si", 0.9957, 0.0041, 0.568], ["Si", 0.1624, 0.3316, 0.5666], ["Si", 0.3314, 0.6648, 0.5685], ["Si", 0.3232, 0.1598, 0.5709], ["Si", 0.4974, 0.4946, 0.5724], ["Si", 0.6633, 0.83, 0.572], ["Si", 0.4974, 0.0039, 0.5714], ["Si", 0.6666, 0.3344, 0.572], ["Si", 0.8381, 0.6704, 0.572], ["Si", 0.8272, 0.1658, 0.5675], ["C", 0.1652, 0.6639, 0.555], ["C", 0.3311, 0.9988, 0.5563], ["C", 0.1632, 0.1662, 0.5552], ["C", 0.3328, 0.4988, 0.557], ["C", 0.498, 0.8336, 0.5578], ["C", 0.4958, 0.3286, 0.5582], ["C", 0.6659, 0.664, 0.5584], ["C", 0.8272, 0.9976, 0.5561], ["C", 0.6635, 0.1678, 0.5567], ["C", 0.8318, 0.5014, 0.557], ["C", 0.002, 0.8376, 0.5573], ["C", 0.9959, 0.3321, 0.5549], ["Si", 0.1667, 0.6664, 0.5162], ["Si", 0.3334, 0.0002, 0.5172], ["Si", 0.1665, 0.1663, 0.5165], ["Si", 0.3342, 0.5001, 0.5172], ["Si", 0.4999, 0.8337, 0.5178], ["Si", 0.4996, 0.3326, 0.5183], ["Si", 0.6664, 0.6657, 0.5184], ["Si", 0.8315, 0.9989, 0.5169], ["Si", 0.6656, 0.1669, 0.5174], ["Si", 0.8321, 0.5001, 0.5175], ["Si", 0.0001, 0.8341, 0.5173], ["Si", 0.9989, 0.3331, 0.5161], ["C", 0.1667, 0.5, 0.5041], ["C", 0.3333, 0.8333, 0.5041], ["C", 0.1667, 1.0, 0.5041], ["C", 0.3333, 0.3333, 0.5041], ["C", 0.5, 0.6667, 0.5041], ["C", 0.5, 0.1667, 0.5041], ["C", 0.6667, 0.5, 0.5041], ["C", 0.8333, 0.8333, 0.5041], ["C", 0.6667, 1.0, 0.5041], ["C", 0.8333, 0.3333, 0.5041], ["C", 0.0, 0.6667, 0.5041], ["C", 0.0, 0.1667, 0.5041], ["Si", 0.1667, 0.5, 0.4647], ["Si", 0.3333, 0.8333, 0.4647], ["Si", 0.1667, 1.0, 0.4647], ["Si", 0.3333, 0.3333, 0.4647], ["Si", 0.5, 0.6667, 0.4647], ["Si", 0.5, 0.1667, 0.4647], ["Si", 0.6667, 0.5, 0.4647], ["Si", 0.8333, 0.8333, 0.4647], ["Si", 0.6667, 1.0, 0.4647], ["Si", 0.8333, 0.3333, 0.4647], ["Si", 0.0, 0.6667, 0.4647], ["Si", 0.0, 0.1667, 0.4647], ["C", 0.1667, 0.6667, 0.4516], ["C", 0.3333, 0.0, 0.4516], ["C", 0.1667, 0.1667, 0.4516], ["C", 0.3333, 0.5, 0.4516], ["C", 0.5, 0.8333, 0.4516], ["C", 0.5, 0.3333, 0.4516], ["C", 0.6667, 0.6667, 0.4516], ["C", 0.8333, 0.0, 0.4516], ["C", 0.6667, 0.1667, 0.4516], ["C", 0.8333, 0.5, 0.4516], ["C", 0.0, 0.8333, 0.4516], ["C", 0.0, 0.3333, 0.4516], ["Si", 0.1667, 0.6667, 0.4124], ["Si", 0.3333, 0.0, 0.4124], ["Si", 0.1667, 0.1667, 0.4124], ["Si", 0.3333, 0.5, 0.4124], ["Si", 0.5, 0.8333, 0.4124], ["Si", 0.5, 0.3333, 0.4124], ["Si", 0.6667, 0.6667, 0.4124], ["Si", 0.8333, 0.0, 0.4124], ["Si", 0.6667, 0.1667, 0.4124], ["Si", 0.8333, 0.5, 0.4124], ["Si", 0.0, 0.8333, 0.4124], ["Si", 0.0, 0.3333, 0.4124], ["C", 1.0, 0.5, 0.3995], ["C", 0.1667, 0.8333, 0.3995], ["C", 0.0, 0.0, 0.3995], ["C", 0.1667, 0.3333, 0.3995], ["C", 0.3333, 0.6667, 0.3995], ["C", 0.3333, 0.1667, 0.3995], ["C", 0.5, 0.5, 0.3995], ["C", 0.6667, 0.8333, 0.3995], ["C", 0.5, 1.0, 0.3995], ["C", 0.6667, 0.3333, 0.3995], ["C", 0.8333, 0.6667, 0.3995], ["C", 0.8333, 0.1667, 0.3995], ["Si", 1.0, 0.5, 0.3601], ["Si", 0.1667, 0.8333, 0.3601], ["Si", 0.0, 0.0, 0.3601], ["Si", 0.1667, 0.3333, 0.3601], ["Si", 0.3333, 0.6667, 0.3601], ["Si", 0.3333, 0.1667, 0.3601], ["Si", 0.5, 0.5, 0.3601], ["Si", 0.6667, 0.8333, 0.3601], ["Si", 0.5, 1.0, 0.3601], ["Si", 0.6667, 0.3333, 0.3601], ["Si", 0.8333, 0.6667, 0.3601], ["Si", 0.8333, 0.1667, 0.3601], ["C", 0.1667, 0.6667, 0.347], ["C", 0.3333, 0.0, 0.347], ["C", 0.1667, 0.1667, 0.347], ["C", 0.3333, 0.5, 0.347], ["C", 0.5, 0.8333, 0.347], ["C", 0.5, 0.3333, 0.347], ["C", 0.6667, 0.6667, 0.347], ["C", 0.8333, 0.0, 0.347], ["C", 0.6667, 0.1667, 0.347], ["C", 0.8333, 0.5, 0.347], ["C", 0.0, 0.8333, 0.347], ["C", 0.0, 0.3333, 0.347], ["H", 0.1667, 0.6667, 0.3248], ["H", 0.3333, 0.0, 0.3248], ["H", 0.1667, 0.1667, 0.3248], ["H", 0.3333, 0.5, 0.3248], ["H", 0.5, 0.8333, 0.3248], ["H", 0.5, 0.3333, 0.3248], ["H", 0.6667, 0.6667, 0.3248], ["H", 0.8333, 0.0, 0.3248], ["H", 0.6667, 0.1667, 0.3248], ["H", 0.8333, 0.5, 0.3248], ["H", 0.0, 0.8333, 0.3248], ["H", 0.0, 0.3333, 0.3248], ["Si", 0.9934, 0.4967, 0.9983], ["Si", 0.1677, 0.8423, 0.0012], ["Si", 0.0001, 0.0066, 0.0017], ["Si", 0.169, 0.345, 0.9979], ["Si", 0.3354, 0.6709, 0.0075], ["Si", 0.3318, 0.1738, 0.9985], ["Si", 0.5053, 0.5043, 0.9977], ["Si", 0.6644, 0.8318, 0.9984], ["Si", 0.4964, 0.0037, 0.9997], ["Si", 0.6685, 0.3362, 0.9988], ["Si", 0.8374, 0.6752, 0.0017], ["Si", 0.8349, 0.166, 0.0006], ["C", 0.1642, 0.6684, 0.011], ["C", 0.3324, 0.0053, 0.0134], ["C", 0.1662, 0.1757, 0.0125], ["C", 0.3378, 0.5044, 0.013], ["C", 0.5015, 0.8383, 0.0135], ["C", 0.5021, 0.3371, 0.0119], ["C", 0.6678, 0.6691, 0.0129], ["C", 0.8299, 0.9973, 0.0136], ["C", 0.6666, 0.1689, 0.0126], ["C", 0.834, 0.5044, 0.0127], ["C", 0.0028, 0.8397, 0.0148], ["C", 0.001, 0.338, 0.0129], ["Si", 0.1653, 0.6665, 0.0526], ["Si", 0.3332, 0.0018, 0.0523], ["Si", 0.1665, 0.1686, 0.0518], ["Si", 0.3343, 0.4996, 0.0527], ["Si", 0.5014, 0.8349, 0.053], ["Si", 0.5008, 0.3341, 0.0515], ["Si", 0.6669, 0.6669, 0.0521], ["Si", 0.8326, 0.9991, 0.0524], ["Si", 0.6664, 0.1674, 0.0519], ["Si", 0.8328, 0.4998, 0.0521], ["Si", 0.0005, 0.835, 0.0532], ["Si", 0.0, 0.3339, 0.0519], ["C", 0.1667, 0.5, 0.0653], ["C", 0.3333, 0.8333, 0.0653], ["C", 0.1667, 1.0, 0.0653], ["C", 0.3333, 0.3333, 0.0653], ["C", 0.5, 0.6667, 0.0653], ["C", 0.5, 0.1667, 0.0653], ["C", 0.6667, 0.5, 0.0653], ["C", 0.8333, 0.8333, 0.0653], ["C", 0.6667, 1.0, 0.0653], ["C", 0.8333, 0.3333, 0.0653], ["C", 0.0, 0.6667, 0.0653], ["C", 0.0, 0.1667, 0.0653], ["Si", 0.1667, 0.5, 0.1046], ["Si", 0.3333, 0.8333, 0.1046], ["Si", 0.1667, 1.0, 0.1046], ["Si", 0.3333, 0.3333, 0.1046], ["Si", 0.5, 0.6667, 0.1046], ["Si", 0.5, 0.1667, 0.1046], ["Si", 0.6667, 0.5, 0.1046], ["Si", 0.8333, 0.8333, 0.1046], ["Si", 0.6667, 1.0, 0.1046], ["Si", 0.8333, 0.3333, 0.1046], ["Si", 0.0, 0.6667, 0.1046], ["Si", 0.0, 0.1667, 0.1046], ["C", 0.1667, 0.6667, 0.1177], ["C", 0.3333, 0.0, 0.1177], ["C", 0.1667, 0.1667, 0.1177], ["C", 0.3333, 0.5, 0.1177], ["C", 0.5, 0.8333, 0.1177], ["C", 0.5, 0.3333, 0.1177], ["C", 0.6667, 0.6667, 0.1177], ["C", 0.8333, 0.0, 0.1177], ["C", 0.6667, 0.1667, 0.1177], ["C", 0.8333, 0.5, 0.1177], ["C", 0.0, 0.8333, 0.1177], ["C", 0.0, 0.3333, 0.1177], ["Si", 0.1667, 0.6667, 0.1569], ["Si", 0.3333, 0.0, 0.1569], ["Si", 0.1667, 0.1667, 0.1569], ["Si", 0.3333, 0.5, 0.1569], ["Si", 0.5, 0.8333, 0.1569], ["Si", 0.5, 0.3333, 0.1569], ["Si", 0.6667, 0.6667, 0.1569], ["Si", 0.8333, 0.0, 0.1569], ["Si", 0.6667, 0.1667, 0.1569], ["Si", 0.8333, 0.5, 0.1569], ["Si", 0.0, 0.8333, 0.1569], ["Si", 0.0, 0.3333, 0.1569], ["C", 1.0, 0.5, 0.1699], ["C", 0.1667, 0.8333, 0.1699], ["C", 0.0, 0.0, 0.1699], ["C", 0.1667, 0.3333, 0.1699], ["C", 0.3333, 0.6667, 0.1699], ["C", 0.3333, 0.1667, 0.1699], ["C", 0.5, 0.5, 0.1699], ["C", 0.6667, 0.8333, 0.1699], ["C", 0.5, 1.0, 0.1699], ["C", 0.6667, 0.3333, 0.1699], ["C", 0.8333, 0.6667, 0.1699], ["C", 0.8333, 0.1667, 0.1699], ["Si", 1.0, 0.5, 0.2092], ["Si", 0.1667, 0.8333, 0.2092], ["Si", 0.0, 0.0, 0.2092], ["Si", 0.1667, 0.3333, 0.2092], ["Si", 0.3333, 0.6667, 0.2092], ["Si", 0.3333, 0.1667, 0.2092], ["Si", 0.5, 0.5, 0.2092], ["Si", 0.6667, 0.8333, 0.2092], ["Si", 0.5, 1.0, 0.2092], ["Si", 0.6667, 0.3333, 0.2092], ["Si", 0.8333, 0.6667, 0.2092], ["Si", 0.8333, 0.1667, 0.2092], ["C", 0.1667, 0.6667, 0.2224], ["C", 0.3333, 0.0, 0.2224], ["C", 0.1667, 0.1667, 0.2224], ["C", 0.3333, 0.5, 0.2224], ["C", 0.5, 0.8333, 0.2224], ["C", 0.5, 0.3333, 0.2224], ["C", 0.6667, 0.6667, 0.2224], ["C", 0.8333, 0.0, 0.2224], ["C", 0.6667, 0.1667, 0.2224], ["C", 0.8333, 0.5, 0.2224], ["C", 0.0, 0.8333, 0.2224], ["C", 0.0, 0.3333, 0.2224], ["H", 0.1667, 0.6667, 0.2446], ["H", 0.3333, 0.0, 0.2446], ["H", 0.1667, 0.1667, 0.2446], ["H", 0.3333, 0.5, 0.2446], ["H", 0.5, 0.8333, 0.2446], ["H", 0.5, 0.3333, 0.2446], ["H", 0.6667, 0.6667, 0.2446], ["H", 0.8333, 0.0, 0.2446], ["H", 0.6667, 0.1667, 0.2446], ["H", 0.8333, 0.5, 0.2446], ["H", 0.0, 0.8333, 0.2446], ["H", 0.0, 0.3333, 0.2446], ["O", 0.016, 0.5079, 0.6021], ["O", 0.4797, 0.9893, 0.9667], ["Si", 0.2171, 0.5656, 0.7586], ["Sr", 0.5676, 0.3914, 0.7698], ["Sr", 0.248, 0.7222, 0.6957], ["O", 0.5255, 0.6037, 0.7856], ["Sr", 0.44, 0.4735, 0.7007], ["O", 0.3237, 0.1748, 0.9658], ["Sr", 0.7498, 0.222, 0.8751], ["Si", 0.5945, 0.7673, 0.8777], ["Si", 0.3755, 0.491, 0.8015], ["Sr", 0.4723, 0.2196, 0.6367], ["O", 0.8507, 0.5973, 0.8078], ["O", 0.4941, 0.0174, 0.6045], ["O", 0.7131, 0.8761, 0.9006], ["O", 0.9973, 0.2094, 0.6468], ["O", 0.0478, 0.5115, 0.7562], ["Si", 0.6848, 0.372, 0.6982], ["O", 0.1465, 0.6406, 0.6482], ["O", 0.3452, 0.1724, 0.7521], ["O", 0.8273, 0.2847, 0.9237], ["O", 0.5085, 0.5167, 0.9646], ["O", 0.7795, 0.8423, 0.7236], ["O", 0.9499, 0.9269, 0.7694], ["Sr", 0.8038, 0.951, 0.8102], ["O", 0.4681, 0.6461, 0.6672], ["Sr", 0.1575, 0.1789, 0.7761], ["O", 0.9151, 0.7158, 0.8579], ["O", 0.9871, 0.0308, 0.6028], ["O", 0.6614, 0.2342, 0.7809], ["O", 0.5108, 0.6107, 0.8934], ["O", 0.6894, 0.3468, 0.9648], ["O", 0.4737, 0.0207, 0.8113], ["O", 0.6804, 0.3406, 0.6054], ["Si", 0.6318, 0.1751, 0.8135], ["O", 0.2765, 0.9028, 0.8702], ["O", 0.2317, 0.4483, 0.7803], ["Si", 0.8688, 0.9708, 0.7461], ["O", 0.3728, 0.9798, 0.6719], ["O", 0.5526, 0.2003, 0.7034], ["O", 0.0006, 0.992, 0.9671], ["O", 0.379, 0.3407, 0.8062], ["O", 0.7494, 0.0005, 0.7625], ["O", 0.8467, 0.1562, 0.968], ["Sr", 0.9412, 0.9595, 0.8728], ["O", 0.3051, 0.6534, 0.6039], ["Sr", 0.3706, 0.6035, 0.9387], ["Sr", 0.2914, 0.0793, 0.8329], ["O", 0.8649, 0.7075, 0.9676], ["O", 0.9745, 0.4891, 0.9642], ["Sr", 0.2439, 0.0806, 0.7062], ["O", 0.4831, 0.4841, 0.6061], ["Sr", 0.8562, 0.0293, 0.6823], ["O", 0.0145, 0.8657, 0.9212], ["O", 0.3062, 0.7312, 0.7715], ["O", 0.3188, 0.7808, 0.9141], ["O", 0.8672, 0.6908, 0.605], ["Si", 0.1565, 0.6512, 0.6153], ["O", 0.4783, 0.8223, 0.8687], ["O", 0.6749, 0.4353, 0.668], ["Sr", 0.8551, 0.2737, 0.7459], ["O", 0.0447, 0.5701, 0.8441], ["Sr", 0.0739, 0.3313, 0.8401], ["Sr", 0.4338, 0.0119, 0.7605], ["O", 0.7651, 0.1543, 0.8254], ["Sr", 0.6456, 0.5369, 0.8387], ["Si", 0.8288, 0.4093, 0.9426], ["Sr", 0.6844, 0.6543, 0.6367], ["Si", 0.9812, 0.672, 0.831], ["Sr", 0.0848, 0.9193, 0.6325], ["O", 0.06, 0.0983, 0.8271], ["O", 0.6051, 0.2765, 0.836], ["Sr", 0.0301, 0.7365, 0.7684], ["O", 0.3197, 0.2746, 0.672], ["O", 0.1716, 0.8009, 0.6023], ["Si", 0.9894, 0.1767, 0.6145], ["O", 0.1357, 0.3135, 0.6008], ["O", 0.2998, 0.5666, 0.7299], ["Sr", 0.8796, 0.7036, 0.7017], ["O", 0.6563, 0.0728, 0.6694], ["O", 0.6615, 0.8299, 0.6055], ["O", 0.1845, 0.3814, 0.9651], ["O", 0.2879, 0.1344, 0.6038], ["Sr", 0.5429, 0.7687, 0.7452], ["O", 0.9833, 0.1235, 0.7307], ["O", 0.8991, 0.8495, 0.6648], ["Sr", 0.3163, 0.7574, 0.8254], ["Sr", 0.695, 0.648, 0.929], ["Sr", 0.3381, 0.0306, 0.9335], ["Si", 0.5233, 0.0437, 0.6896], ["Sr", 0.2908, 0.4363, 0.6397], ["O", 0.8383, 0.3781, 0.7009], ["Sr", 0.5035, 0.8579, 0.6365], ["O", 0.1178, 0.8193, 0.72], ["O", 0.6602, 0.4681, 0.7222], ["O", 0.6841, 0.7818, 0.8495], ["Sr", 0.0531, 0.6754, 0.8934], ["Sr", 0.8451, 0.355, 0.6418], ["O", 0.6444, 0.8174, 0.9651], ["Si", 0.399, 0.8902, 0.8878], ["O", 0.1472, 0.8461, 0.9667], ["O", 0.9785, 0.2054, 0.8824], ["O", 0.3377, 0.5407, 0.8301], ["O", 0.8468, 0.1774, 0.6022], ["Si", 0.0061, 0.8524, 0.9541], ["O", 0.5213, 0.0488, 0.8991], ["O", 0.4948, 0.9351, 0.7157], ["Sr", 0.663, 0.0119, 0.936], ["O", 0.8327, 0.5282, 0.9215], ["O", 0.1201, 0.8133, 0.8158], ["Sr", 0.0165, 0.2153, 0.932]]}, "structure_after_r2scan": {"lattice_angstrom": [[9.228, 5.328, 0.0], [-9.228, 5.328, 0.0], [0.0, 0.0, 48.131]], "sites_fractional": [["Si", 0.9967, 0.4968, 0.5668], ["Si", 0.1683, 0.8291, 0.5676], ["Si", 0.9964, 0.0016, 0.5673], ["Si", 0.1614, 0.3297, 0.5662], ["Si", 0.3306, 0.6625, 0.5684], ["Si", 0.3262, 0.1619, 0.571], ["Si", 0.4988, 0.4949, 0.5711], ["Si", 0.6648, 0.8275, 0.5714], ["Si", 0.4975, 0.999, 0.5714], ["Si", 0.6661, 0.3321, 0.5719], ["Si", 0.8375, 0.668, 0.5712], ["Si", 0.8276, 0.1637, 0.5673], ["C", 0.1652, 0.6627, 0.5548], ["C", 0.3319, 0.9982, 0.5569], ["C", 0.1643, 0.1651, 0.5551], ["C", 0.3318, 0.4971, 0.5567], ["C", 0.4982, 0.8308, 0.5577], ["C", 0.4971, 0.3283, 0.5577], ["C", 0.6668, 0.6632, 0.5575], ["C", 0.828, 0.9964, 0.5559], ["C", 0.6631, 0.1649, 0.5569], ["C", 0.8313, 0.4989, 0.5568], ["C", 0.0024, 0.8356, 0.5569], ["C", 0.9953, 0.3307, 0.5547], ["Si", 0.1667, 0.6662, 0.5162], ["Si", 0.3335, 0.0002, 0.5175], ["Si", 0.1669, 0.1662, 0.5165], ["Si", 0.3338, 0.4997, 0.5171], ["Si", 0.4999, 0.833, 0.5178], ["Si", 0.4999, 0.3323, 0.5181], ["Si", 0.6667, 0.6656, 0.518], ["Si", 0.8316, 0.9987, 0.5169], ["Si", 0.6655, 0.1663, 0.5175], ["Si", 0.8319, 0.4995, 0.5175], ["Si", 0.0004, 0.834, 0.5172], ["Si", 0.9987, 0.3328, 0.5161], ["C", 0.1667, 0.5, 0.5041], ["C", 0.3333, 0.8333, 0.5041], ["C", 0.1667, 1.0, 0.5041], ["C", 0.3333, 0.3333, 0.5041], ["C", 0.5, 0.6667, 0.5041], ["C", 0.5, 0.1667, 0.5041], ["C", 0.6667, 0.5, 0.5041], ["C", 0.8333, 0.8333, 0.5041], ["C", 0.6667, 1.0, 0.5041], ["C", 0.8333, 0.3333, 0.5041], ["C", 0.0, 0.6667, 0.5041], ["C", 0.0, 0.1667, 0.5041], ["Si", 0.1667, 0.5, 0.4647], ["Si", 0.3333, 0.8333, 0.4647], ["Si", 0.1667, 1.0, 0.4647], ["Si", 0.3333, 0.3333, 0.4647], ["Si", 0.5, 0.6667, 0.4647], ["Si", 0.5, 0.1667, 0.4647], ["Si", 0.6667, 0.5, 0.4647], ["Si", 0.8333, 0.8333, 0.4647], ["Si", 0.6667, 1.0, 0.4647], ["Si", 0.8333, 0.3333, 0.4647], ["Si", 0.0, 0.6667, 0.4647], ["Si", 0.0, 0.1667, 0.4647], ["C", 0.1667, 0.6667, 0.4516], ["C", 0.3333, 0.0, 0.4516], ["C", 0.1667, 0.1667, 0.4516], ["C", 0.3333, 0.5, 0.4516], ["C", 0.5, 0.8333, 0.4516], ["C", 0.5, 0.3333, 0.4516], ["C", 0.6667, 0.6667, 0.4516], ["C", 0.8333, 0.0, 0.4516], ["C", 0.6667, 0.1667, 0.4516], ["C", 0.8333, 0.5, 0.4516], ["C", 0.0, 0.8333, 0.4516], ["C", 0.0, 0.3333, 0.4516], ["Si", 0.1667, 0.6667, 0.4124], ["Si", 0.3333, 0.0, 0.4124], ["Si", 0.1667, 0.1667, 0.4124], ["Si", 0.3333, 0.5, 0.4124], ["Si", 0.5, 0.8333, 0.4124], ["Si", 0.5, 0.3333, 0.4124], ["Si", 0.6667, 0.6667, 0.4124], ["Si", 0.8333, 0.0, 0.4124], ["Si", 0.6667, 0.1667, 0.4124], ["Si", 0.8333, 0.5, 0.4124], ["Si", 0.0, 0.8333, 0.4124], ["Si", 0.0, 0.3333, 0.4124], ["C", 1.0, 0.5, 0.3995], ["C", 0.1667, 0.8333, 0.3995], ["C", 0.0, 0.0, 0.3995], ["C", 0.1667, 0.3333, 0.3995], ["C", 0.3333, 0.6667, 0.3995], ["C", 0.3333, 0.1667, 0.3995], ["C", 0.5, 0.5, 0.3995], ["C", 0.6667, 0.8333, 0.3995], ["C", 0.5, 1.0, 0.3995], ["C", 0.6667, 0.3333, 0.3995], ["C", 0.8333, 0.6667, 0.3995], ["C", 0.8333, 0.1667, 0.3995], ["Si", 1.0, 0.5, 0.3601], ["Si", 0.1667, 0.8333, 0.3601], ["Si", 0.0, 0.0, 0.3601], ["Si", 0.1667, 0.3333, 0.3601], ["Si", 0.3333, 0.6667, 0.3601], ["Si", 0.3333, 0.1667, 0.3601], ["Si", 0.5, 0.5, 0.3601], ["Si", 0.6667, 0.8333, 0.3601], ["Si", 0.5, 1.0, 0.3601], ["Si", 0.6667, 0.3333, 0.3601], ["Si", 0.8333, 0.6667, 0.3601], ["Si", 0.8333, 0.1667, 0.3601], ["C", 0.1667, 0.6667, 0.347], ["C", 0.3333, 0.0, 0.347], ["C", 0.1667, 0.1667, 0.347], ["C", 0.3333, 0.5, 0.347], ["C", 0.5, 0.8333, 0.347], ["C", 0.5, 0.3333, 0.347], ["C", 0.6667, 0.6667, 0.347], ["C", 0.8333, 0.0, 0.347], ["C", 0.6667, 0.1667, 0.347], ["C", 0.8333, 0.5, 0.347], ["C", 0.0, 0.8333, 0.347], ["C", 0.0, 0.3333, 0.347], ["H", 0.1667, 0.6667, 0.3248], ["H", 0.3333, 0.0, 0.3248], ["H", 0.1667, 0.1667, 0.3248], ["H", 0.3333, 0.5, 0.3248], ["H", 0.5, 0.8333, 0.3248], ["H", 0.5, 0.3333, 0.3248], ["H", 0.6667, 0.6667, 0.3248], ["H", 0.8333, 0.0, 0.3248], ["H", 0.6667, 0.1667, 0.3248], ["H", 0.8333, 0.5, 0.3248], ["H", 0.0, 0.8333, 0.3248], ["H", 0.0, 0.3333, 0.3248], ["Si", 0.9951, 0.4953, 0.9985], ["Si", 0.1696, 0.8401, 0.0015], ["Si", 0.0007, 0.0036, 0.0014], ["Si", 0.1693, 0.3427, 0.9983], ["Si", 0.3362, 0.6694, 0.0083], ["Si", 0.3325, 0.1715, 0.9979], ["Si", 0.5065, 0.5015, 0.998], ["Si", 0.6646, 0.8287, 0.9986], ["Si", 0.4985, 0.0023, 0.9996], ["Si", 0.6708, 0.3347, 0.9983], ["Si", 0.8391, 0.6732, 0.0015], ["Si", 0.8368, 0.1644, 0.0004], ["C", 0.1651, 0.6665, 0.0114], ["C", 0.3342, 0.0041, 0.0132], ["C", 0.1669, 0.1732, 0.0122], ["C", 0.3387, 0.503, 0.013], ["C", 0.5022, 0.8367, 0.0135], ["C", 0.5031, 0.3343, 0.0116], ["C", 0.6695, 0.667, 0.0129], ["C", 0.831, 0.9954, 0.0134], ["C", 0.6686, 0.1678, 0.0123], ["C", 0.835, 0.5029, 0.0125], ["C", 0.004, 0.8378, 0.0146], ["C", 0.0016, 0.3363, 0.013], ["Si", 0.1653, 0.666, 0.0529], ["Si", 0.3336, 0.0018, 0.0521], ["Si", 0.1663, 0.168, 0.0517], ["Si", 0.3345, 0.4995, 0.0528], ["Si", 0.5015, 0.8346, 0.0531], ["Si", 0.5012, 0.3334, 0.0512], ["Si", 0.6674, 0.6665, 0.052], ["Si", 0.8328, 0.9985, 0.0522], ["Si", 0.6666, 0.1672, 0.0516], ["Si", 0.8327, 0.4993, 0.0519], ["Si", 0.0007, 0.8348, 0.0531], ["Si", 0.9998, 0.3333, 0.0519], ["C", 0.1667, 0.5, 0.0653], ["C", 0.3333, 0.8333, 0.0653], ["C", 0.1667, 1.0, 0.0653], ["C", 0.3333, 0.3333, 0.0653], ["C", 0.5, 0.6667, 0.0653], ["C", 0.5, 0.1667, 0.0653], ["C", 0.6667, 0.5, 0.0653], ["C", 0.8333, 0.8333, 0.0653], ["C", 0.6667, 1.0, 0.0653], ["C", 0.8333, 0.3333, 0.0653], ["C", 0.0, 0.6667, 0.0653], ["C", 0.0, 0.1667, 0.0653], ["Si", 0.1667, 0.5, 0.1046], ["Si", 0.3333, 0.8333, 0.1046], ["Si", 0.1667, 1.0, 0.1046], ["Si", 0.3333, 0.3333, 0.1046], ["Si", 0.5, 0.6667, 0.1046], ["Si", 0.5, 0.1667, 0.1046], ["Si", 0.6667, 0.5, 0.1046], ["Si", 0.8333, 0.8333, 0.1046], ["Si", 0.6667, 1.0, 0.1046], ["Si", 0.8333, 0.3333, 0.1046], ["Si", 0.0, 0.6667, 0.1046], ["Si", 0.0, 0.1667, 0.1046], ["C", 0.1667, 0.6667, 0.1177], ["C", 0.3333, 0.0, 0.1177], ["C", 0.1667, 0.1667, 0.1177], ["C", 0.3333, 0.5, 0.1177], ["C", 0.5, 0.8333, 0.1177], ["C", 0.5, 0.3333, 0.1177], ["C", 0.6667, 0.6667, 0.1177], ["C", 0.8333, 0.0, 0.1177], ["C", 0.6667, 0.1667, 0.1177], ["C", 0.8333, 0.5, 0.1177], ["C", 0.0, 0.8333, 0.1177], ["C", 0.0, 0.3333, 0.1177], ["Si", 0.1667, 0.6667, 0.1569], ["Si", 0.3333, 0.0, 0.1569], ["Si", 0.1667, 0.1667, 0.1569], ["Si", 0.3333, 0.5, 0.1569], ["Si", 0.5, 0.8333, 0.1569], ["Si", 0.5, 0.3333, 0.1569], ["Si", 0.6667, 0.6667, 0.1569], ["Si", 0.8333, 0.0, 0.1569], ["Si", 0.6667, 0.1667, 0.1569], ["Si", 0.8333, 0.5, 0.1569], ["Si", 0.0, 0.8333, 0.1569], ["Si", 0.0, 0.3333, 0.1569], ["C", 1.0, 0.5, 0.1699], ["C", 0.1667, 0.8333, 0.1699], ["C", 0.0, 0.0, 0.1699], ["C", 0.1667, 0.3333, 0.1699], ["C", 0.3333, 0.6667, 0.1699], ["C", 0.3333, 0.1667, 0.1699], ["C", 0.5, 0.5, 0.1699], ["C", 0.6667, 0.8333, 0.1699], ["C", 0.5, 1.0, 0.1699], ["C", 0.6667, 0.3333, 0.1699], ["C", 0.8333, 0.6667, 0.1699], ["C", 0.8333, 0.1667, 0.1699], ["Si", 1.0, 0.5, 0.2092], ["Si", 0.1667, 0.8333, 0.2092], ["Si", 0.0, 0.0, 0.2092], ["Si", 0.1667, 0.3333, 0.2092], ["Si", 0.3333, 0.6667, 0.2092], ["Si", 0.3333, 0.1667, 0.2092], ["Si", 0.5, 0.5, 0.2092], ["Si", 0.6667, 0.8333, 0.2092], ["Si", 0.5, 1.0, 0.2092], ["Si", 0.6667, 0.3333, 0.2092], ["Si", 0.8333, 0.6667, 0.2092], ["Si", 0.8333, 0.1667, 0.2092], ["C", 0.1667, 0.6667, 0.2224], ["C", 0.3333, 0.0, 0.2224], ["C", 0.1667, 0.1667, 0.2224], ["C", 0.3333, 0.5, 0.2224], ["C", 0.5, 0.8333, 0.2224], ["C", 0.5, 0.3333, 0.2224], ["C", 0.6667, 0.6667, 0.2224], ["C", 0.8333, 0.0, 0.2224], ["C", 0.6667, 0.1667, 0.2224], ["C", 0.8333, 0.5, 0.2224], ["C", 0.0, 0.8333, 0.2224], ["C", 0.0, 0.3333, 0.2224], ["H", 0.1667, 0.6667, 0.2446], ["H", 0.3333, 0.0, 0.2446], ["H", 0.1667, 0.1667, 0.2446], ["H", 0.3333, 0.5, 0.2446], ["H", 0.5, 0.8333, 0.2446], ["H", 0.5, 0.3333, 0.2446], ["H", 0.6667, 0.6667, 0.2446], ["H", 0.8333, 0.0, 0.2446], ["H", 0.6667, 0.1667, 0.2446], ["H", 0.8333, 0.5, 0.2446], ["H", 0.0, 0.8333, 0.2446], ["H", 0.0, 0.3333, 0.2446], ["O", 0.0161, 0.5065, 0.6017], ["O", 0.4858, 0.9878, 0.9665], ["Si", 0.244, 0.5418, 0.7598], ["Sr", 0.574, 0.3502, 0.7702], ["Sr", 0.2661, 0.6905, 0.6944], ["O", 0.5523, 0.5709, 0.7884], ["Sr", 0.4244, 0.4306, 0.6995], ["O", 0.3225, 0.1704, 0.9651], ["Sr", 0.769, 0.2076, 0.8757], ["Si", 0.606, 0.7564, 0.8794], ["Si", 0.3958, 0.461, 0.8029], ["Sr", 0.4764, 0.1761, 0.6371], ["O", 0.8856, 0.5863, 0.8072], ["O", 0.494, 0.002, 0.6049], ["O", 0.7274, 0.8684, 0.9015], ["O", 0.0043, 0.195, 0.6466], ["O", 0.0763, 0.4947, 0.7588], ["Si", 0.6853, 0.3456, 0.7006], ["O", 0.1383, 0.638, 0.6482], ["O", 0.3581, 0.1201, 0.7558], ["O", 0.8437, 0.2852, 0.9234], ["O", 0.5081, 0.5088, 0.9648], ["O", 0.8061, 0.8237, 0.7236], ["O", 0.9637, 0.902, 0.7705], ["Sr", 0.8217, 0.9283, 0.8116], ["O", 0.4497, 0.6043, 0.6658], ["Sr", 0.1724, 0.1459, 0.7778], ["O", 0.9454, 0.7144, 0.856], ["O", 0.9891, 0.0255, 0.6022], ["O", 0.6917, 0.2154, 0.7812], ["O", 0.5115, 0.6045, 0.896], ["O", 0.6956, 0.3446, 0.964], ["O", 0.5114, 0.003, 0.8128], ["O", 0.6776, 0.3334, 0.6055], ["Si", 0.6653, 0.1605, 0.814], ["O", 0.291, 0.8937, 0.8698], ["O", 0.2609, 0.4201, 0.7795], ["Si", 0.8824, 0.9475, 0.7475], ["O", 0.4015, 0.9547, 0.6734], ["O", 0.5767, 0.1678, 0.7076], ["O", 0.0017, 0.9859, 0.9666], ["O", 0.3936, 0.3082, 0.8074], ["O", 0.7541, 0.9642, 0.7636], ["O", 0.852, 0.1542, 0.9679], ["Sr", 0.9572, 0.9457, 0.8743], ["O", 0.3037, 0.6508, 0.6037], ["Sr", 0.3719, 0.5976, 0.9396], ["Sr", 0.3163, 0.0596, 0.8319], ["O", 0.8693, 0.7043, 0.9672], ["O", 0.9805, 0.4898, 0.9642], ["Sr", 0.2712, 0.0411, 0.7083], ["O", 0.4889, 0.4885, 0.6045], ["Sr", 0.8831, 0.0156, 0.684], ["O", 0.0292, 0.863, 0.921], ["O", 0.3447, 0.705, 0.7727], ["O", 0.3312, 0.7774, 0.9143], ["O", 0.8664, 0.6866, 0.6042], ["Si", 0.1562, 0.6482, 0.6154], ["O", 0.4976, 0.8198, 0.8694], ["O", 0.6697, 0.3884, 0.6687], ["Sr", 0.8826, 0.2621, 0.747], ["O", 0.0743, 0.5639, 0.8451], ["Sr", 0.0904, 0.3111, 0.8408], ["Sr", 0.4793, 0.982, 0.7622], ["O", 0.8019, 0.1452, 0.8259], ["Sr", 0.6819, 0.5284, 0.8369], ["Si", 0.8381, 0.4068, 0.9424], ["Sr", 0.6834, 0.6382, 0.6359], ["Si", 0.0147, 0.665, 0.8304], ["Sr", 0.079, 0.9103, 0.6322], ["O", 0.075, 0.0776, 0.8274], ["O", 0.6385, 0.2662, 0.8352], ["Sr", 0.0553, 0.7198, 0.7677], ["O", 0.3117, 0.2194, 0.6722], ["O", 0.1711, 0.7983, 0.6022], ["Si", 0.9884, 0.1688, 0.6142], ["O", 0.1304, 0.3096, 0.6003], ["O", 0.315, 0.5389, 0.7297], ["Sr", 0.8921, 0.6716, 0.7007], ["O", 0.6831, 0.0538, 0.6706], ["O", 0.6668, 0.8237, 0.6049], ["O", 0.1864, 0.3794, 0.9654], ["O", 0.2992, 0.1479, 0.6044], ["Sr", 0.5667, 0.7256, 0.7452], ["O", 0.9952, 0.106, 0.7337], ["O", 0.8949, 0.8194, 0.6647], ["Sr", 0.3414, 0.736, 0.8264], ["Sr", 0.6932, 0.631, 0.9303], ["Sr", 0.3447, 0.0253, 0.9338], ["Si", 0.5507, 0.0157, 0.6915], ["Sr", 0.2984, 0.3853, 0.6374], ["O", 0.8513, 0.3876, 0.7062], ["Sr", 0.5071, 0.8372, 0.6362], ["O", 0.1301, 0.786, 0.7184], ["O", 0.6373, 0.4357, 0.7217], ["O", 0.6938, 0.7586, 0.8516], ["Sr", 0.0678, 0.669, 0.8938], ["Sr", 0.8516, 0.3514, 0.6405], ["O", 0.6409, 0.8098, 0.9654], ["Si", 0.4136, 0.8856, 0.888], ["O", 0.152, 0.842, 0.9669], ["O", 0.9959, 0.1899, 0.8835], ["O", 0.352, 0.5132, 0.8303], ["O", 0.8467, 0.172, 0.6023], ["Si", 0.012, 0.8481, 0.9539], ["O", 0.5333, 0.0454, 0.8991], ["O", 0.5203, 0.8988, 0.7159], ["Sr", 0.6698, 0.0053, 0.9366], ["O", 0.8404, 0.5237, 0.9207], ["O", 0.1542, 0.8009, 0.8143], ["Sr", 0.0285, 0.205, 0.9332]]}, "definitions": "The barrier for holes is the channel's valence edge less the insulator's, and that for electrons is the insulator's conduction edge less the channel's. By our own rule, the glass's valence edge passes over one filled level for every 20 anions, which in oxides usually puts it 0.2 to 0.7 eV under the highest, and with nitrogen can put it further. Its conduction edge passes over up to as many empty levels that are spread over fewer than ten atoms.", "run_times": ["r²SCAN and HSE06 on the channel's crystal (8 atoms): 8 s on 16 vCPUs (Intel Xeon).", "melt, quench and vibrations of the glass with PET-MAD, 6 runs (106 atoms): 1,825 to 1,887 s each on 4 vCPUs (AMD EPYC).", "r²SCAN relaxation of the glass in the DFT code, 6 runs (106 atoms): 138 to 912 s each on 16 vCPUs (AMD EPYC, Intel Xeon).", "levels of the glass in the DFT code, once with HSE06 and twice with dielectric-dependent PBE0, 6 runs (106 atoms): 237 to 476 s each on 16 vCPUs (AMD EPYC, Intel Xeon).", "melt and quench of the insulator on the channel with PET-MAD, 10 runs (279 atoms): 825 to 1,529 s each on 16 vCPUs (AMD EPYC, Intel Xeon).", "r²SCAN relaxation of the stack in the DFT code, 10 runs (375 atoms): 237 to 574 s each on 16 vCPUs (Intel Xeon)."]}